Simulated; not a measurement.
{"formula": "Ba2NbVO6", "space_group": "I4/mmm", "property": "magnetic ground state among collinear orders", "method": {"name": "r²SCAN+U (U = 1 eV on V)", "program": "dft", "known_error": "On oxides and halides with a U in our tests, it told rightly whether a magnet has a net moment or is an antiferromagnet in 158 of 184, missed measured ordered moments by 0.3 μB on average, and gave an order to 10 of 11 that really have none. Its competing phases and elements may have used one too. Put on one zero, their energies agreed within 0.13 meV per atom in nine of ten, but about one magnetic run in fifty ended in another state."}, "notes": ["The moments are spins alone, and a site's is that within a sphere whose radius is about 0.4 of its atom's shortest bond.", "In our tests on oxides, the gap in r²SCAN with a U missed measured ones by 0.5 eV on average, and was about as often too wide as too narrow."], "caution": "Some of these results are doubtful; see the notes after them.", "values": {"magnetic_order": "antiferromagnetic", "kind_of_order_is_decided_in_this_method": true, "net_moment_μB_per_formula_unit": 0.0, "site_moments_μB": {"V": [1.49, -1.49]}, "list_of_orders": [{"order": "the ground state's order (spins opposed in 2/3 of the V–V pairs at 5.72 Å and 2/3 at 5.74 Å)", "energy_meV_per_magnetic_atom": -18.1}, {"order": "spins opposed in 2/3 of the V–V pairs at 5.72 Å and half at 5.74 Å", "energy_meV_per_magnetic_atom": -17.2}, {"order": "spins opposed in 2/3 of the V–V pairs at 5.72 Å and 1/3 at 5.74 Å", "energy_meV_per_magnetic_atom": -16.8}, {"order": "spins opposed in 1/3 of the V–V pairs at 5.72 Å and 5/6 at 5.74 Å", "energy_meV_per_magnetic_atom": -15.5}, {"order": "parallel spins", "energy_meV_per_magnetic_atom": 0}]}, "structure": {"cell": {"a": 5.687, "c": 8.216}, "sites": [["Ba", "4d", 0, 0.5, 0.25], ["Nb", "2a", 0, 0, 0], ["V", "2b", 0, 0, 0.5], ["O", "4e", 0, 0, 0.2429], ["O", "8h", 0.2498, 0.2498, 0]], "relaxed_in": "r²SCAN+U (U = 1 eV on V)", "starting_structure": "a calculated one from the Materials Project"}, "ground_state": {"method": "r²SCAN+U", "program": "dft", "energy_above_hull_meV_per_atom": 0}, "notes_on_the_results": {"notes": ["By their coarse meshes of k-points, the list's energies can be several meV off.", "The lowest calculated mixture of competing phases rests on the fitted energy of V, with which that metal's compounds are usually off by 0.1 eV for each of its atoms, and seldom by over 0.3. Alloys and other metal-rich compounds of V are left out in r²SCAN+U, and one of them might lower the mixture.", "Spins are parallel out to 5.69 Å, and opposed in all of the V–V pairs at 5.75 Å and in none at 8.04 Å. The spins form alternating (001) layers, 4.1 Å apart.", "This is the lowest state found from seven collinear starts. The list's distances and energies, per V, are from rougher runs with fewer k-points, on the structure relaxed from parallel spins. With the two compared states relaxed and with the full k-points, this state lies 35 meV per V below parallel spins. The list leaves out further states, from −13.5 up.", "The electrons with a U may settle in several states, and this is the lowest that a search found in this cell. The orbitals with a U have less symmetry than the starting structure, and the atoms were free to follow. A run that starts from free atoms' orbitals, with high parallel spins, ends instead in a metal. Before DFT's relaxation, which may have begun from a structure that a learned potential had relaxed, that lies 16 meV per atom above the lowest state that a search of the orbitals finds."]}}